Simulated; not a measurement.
{"formula": "Cu2ZnIrO6", "space_group": "P1", "property": "altermagnetism and spin splitting", "method": {"name": "r²SCAN+U (U = 3 eV on Cu)", "program": "dft", "known_error": "Its classing of a given order agreed with a second analysis for all 137 antiferromagnets in our tests, so it is as sure as the calculated order and structure."}, "notes": ["The values leave out spin–orbit coupling.", "The remaining notes are on the crystal's structure and ground state.", "The ground state's two gaps alone don't show whether spin–orbit coupling has inverted the bands.", "With spin–orbit coupling a gap in r²SCAN+U is usually too narrow, unless the bands are inverted, so it needn't be nearer the real one than the gap without.", "The magnetic orders were compared without spin–orbit coupling, which is strong on Ir, and can change which is lowest.", "r²SCAN+U can choose the wrong magnetic order, or give one to a crystal that really has none.", "Where Cu is beyond divalent, the gap and the moments can be false: r²SCAN with a U gave both to LaCuO₃, whose films are paramagnetic metals (Wang et al., arXiv:2504.07369, 2025).", "With a U, an order of the d orbitals can distort a crystal far more than it really does."], "caution": "The crystal's structure or ground state is in some doubt; see the notes after the results.", "values": {"is_altermagnet": false, "largest_spin_moment_within_a_sphere_μB": 0.92}, "structure": {"cell": {"a": 5.028, "b": 5.096, "c": 5.379, "alpha": 95.31, "beta": 114.74, "gamma": 115}, "sites": [["Cu", "1a", 0, 0, 0], ["Cu", "1a", 0.0428, 0.5257, 0.5557], ["Zn", "1a", 0.5218, 0.7884, 0.3492], ["Ir", "1a", 0.6347, 0.3267, 0.9504], ["O", "1a", 0.0906, 0.3904, 0.223], ["O", "1a", 0.2051, 0.2744, 0.7389], ["O", "1a", 0.4589, 0.0873, 0.1709], ["O", "1a", 0.5596, 0.953, 0.7272], ["O", "1a", 0.8121, 0.6926, 0.2623], ["O", "1a", 0.8251, 0.5826, 0.7634]], "relaxed_in": "r²SCAN+U (U = 3 eV on Cu)", "starting_structure": "a calculated one from the Alexandria database"}, "ground_state": {"method": "r²SCAN+U", "program": "dft", "energy_above_hull_meV_per_atom": 78, "magnetic_order": "antiferromagnetic"}, "notes_on_the_results": {"notes": ["In the calculated order, spins are opposed in all of the Cu2–Ir pairs at 2.81 Å and in none of the Cu1–Ir pairs at 2.91 Å. An element's sites are numbered as they come in the structure. The real crystal's pattern can be another.", "It isn't an altermagnet, since a translation takes one spin's atoms to the other's, which makes the two spins' bands the same at every k-point. None of the orders that were searched is one.", "The remaining notes are on the crystal's structure and ground state.", "The crystal's relaxation began in space group R3 with 10 atoms in the primitive cell, and didn't keep that symmetry.", "The crystal has moments on Ir, which has no U, and in our tests on such compounds the gap in r²SCAN+U was typically a third of HSE06's."]}}